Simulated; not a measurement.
{"material": "amorphous SiO₂/largely crystalline HfO₂ with an oxide layer of 50% Lu and 50% Sc", "family": "dipole layers between amorphous silica and largely crystalline hafnia", "design": {"dopant": "Sc", "codopant": "Lu", "share": 50}, "added_cations_1e14_per_cm2": {"Lu": 3.63, "Sc": 3.63}, "method": "Learned potentials made this structure. NEP89 quenched the two films, and PET-MAD relaxed them, and then, with every mass set to 25 u, melted the middle of the stack at 5000 K, held it at 3200 K for 4.5 ps, cooled it to 1400 K in 9 ps and then to 100 K, and relaxed it. r²SCAN at 500 eV (PAW, Γ point, dipole correction) then relaxed it for up to 12 steps, towards 0.12 eV/Å. Atoms tagged 0 stayed where the potentials put them, and those tagged 2 moved as one body. The undoped stacks' and crystalline oxides' values were calculated beforehand in the DFT code, with the same PAW files. A threshold shift is the vacuum step of a blank, which is the same stack with a layer of HfO₂, less this stack's.", "check_against_measurements": "This method missed its check: for six elements, differences between mean shifts were 0.32 V off, where 0.25 was allowed and predicting no change gives 0.44. That supports a large change's direction, and not its size. The other quantities are unchecked. No measured shift was compared for Lu. Measured with Sc alone, in other stacks: −0.05 V for a whole film of its oxide, with fixed charge taken out (Adachi et al., ECS Transactions 11(4), 157, 2007).", "limits": "There is no silicon channel, gate metal or fixed charge, and the layer was put at the interface by hand. The potentials have no explicit long-range electrostatics. PET-MAD's energies favour large dipoles more than r²SCAN's do, so it probably exaggerates differences between layers. The slab's free faces can set its gap. The melt's height is fixed by an assumed volume for each oxide, which the added thickness mostly repeats.", "note": "This is one small glass. Its step scatters from glass to glass by 0.6 to 1.2 V, depending on the layer, so only the mean of many is a prediction. A state's shares are as the DFT code divides it among the atoms, and another division would give other shares.", "zero_of_the_shifts": "The blank only adds HfO₂ to HfO₂, which should shift nothing, yet its vacuum step lies 0.26 ± 0.05 V from that of the stack with no layer, for an unknown cause. So the zero of these shifts is unsure by about that much, and those from the blank were mostly more negative than the measured ones. This layer's mean shift is negative from the blank and positive from the stack with no layer, so the calculation doesn't show which way it moves a threshold.", "threshold_shift_of_all_cells_V": {"mean": -0.151, "standard_error": 0.079, "cells": 128, "mean_from_the_stack_with_no_layer": 0.113}, "r2SCAN": {"vacuum_step_hafnia_less_silica_eV": -1.092, "slab_gap_eV": 4.472, "highest_filled_state_shares": {"O": 0.89, "Si": 0.01, "Hf": 0.03, "Lu": 0.07, "Sc": 0.01}, "lowest_empty_state_shares": {"O": 0.44, "Si": 0.0, "Hf": 0.49, "Lu": 0.01, "Sc": 0.05}, "threshold_shift_V": 0.638, "largest_force_left_eV_per_angstrom": 0.113, "dopants": {"Lu": {"effective_coordination_number": 4.75, "oxygen_bond_angstrom": 2.183, "share_of_its_oxygens_on_Si": 0.38, "share_of_its_oxygens_on_Hf": 0.67}, "Sc": {"effective_coordination_number": 4.45, "oxygen_bond_angstrom": 2.046, "share_of_its_oxygens_on_Si": 0.69, "share_of_its_oxygens_on_Hf": 0.38}}, "Si_O_Si_bridges": 40, "oxygens_on_one_Si": 18, "O_O_bonds": 0}, "structure_from_the_learned_potentials": {"cell_angstrom": [10.5, 10.5, 29.0], "elements": "O O Si Si Si O O O Si O O Si O O Si O Si O Si Si O O O O O Si O Si O O O O Si O Si Si O O Si O O O O Si O O O O O O Si O O Si O O O O O O Si O Si O Si Si O O O Si Si O O O O O O O Hf O O Hf O Hf O Hf Hf O Hf O Hf Hf O O Hf O O O Hf O O O O O O Hf O O Hf O O Hf O O Hf O Hf O Hf O Hf Hf Hf O Hf O Hf O O O Hf O O O O O O O O O Hf O O Hf O O O Lu O O Lu Sc O Sc O O Sc O O Sc Lu O Lu O", "tags": "11100011100110011011101000011110000000100010011110101111001111101011100022111121112122111221121122212221122111211111211112212211121212112211111211111111111111111111", "positions_angstrom": [[7.769, 1.951, 11.942], [0.093, 1.948, 15.152], [0.889, 6.534, 10.913], [5.177, 0.056, 6.864], [10.236, 8.836, 7.25], [8.065, 0.122, 8.563], [3.529, 7.893, 15.385], [2.167, 10.396, 10.385], [10.169, 4.777, 17.036], [1.141, 4.42, 7.643], [4.697, 5.555, 5.683], [1.961, 3.566, 11.793], [7.52, 4.7, 13.744], [2.021, 5.082, 5.278], [1.091, 3.98, 6.077], [1.914, 7.762, 11.155], [5.183, 7.563, 15.476], [6.965, 6.523, 6.826], [9.403, 10.457, 9.499], [4.868, 4.701, 9.472], [0.969, 6.252, 9.326], [5.476, 10.496, 8.427], [8.002, 6.629, 9.282], [4.266, 1.364, 6.464], [8.49, 2.088, 6.834], [3.159, 6.142, 5.809], [2.283, 10.496, 5.493], [7.763, 3.563, 12.456], [1.578, 5.158, 11.618], [1.387, 3.4, 13.348], [5.704, 5.785, 10.346], [9.384, 10.019, 6.454], [2.674, 8.983, 6.007], [4.204, 9.258, 6.584], [2.622, 1.268, 6.477], [8.585, 3.684, 6.49], [8.774, 4.814, 7.671], [2.877, 6.382, 7.396], [1.552, 1.172, 9.57], [6.706, 0.15, 6.257], [2.934, 7.616, 5.125], [1.292, 8.655, 6.838], [4.668, 0.537, 17.331], [8.154, 0.487, 6.985], [1.854, 2.555, 5.898], [9.072, 10.308, 11.05], [3.257, 4.928, 9.426], [3.537, 3.687, 12.191], [9.41, 3.469, 13.09], [9.471, 7.399, 7.057], [7.945, 0.334, 12.125], [7.084, 4.106, 5.899], [7.321, 6.981, 11.916], [10.494, 3.268, 14.26], [6.009, 3.553, 12.409], [0.06, 9.726, 15.514], [10.009, 3.853, 5.644], [5.543, 4.683, 8.047], [6.643, 9.919, 11.696], [9.985, 6.735, 11.56], [7.338, 5.98, 10.63], [1.775, 2.523, 10.562], [2.575, 9.202, 11.441], [2.164, 1.002, 8.037], [4.822, 2.824, 11.601], [2.068, 5.464, 8.459], [10.45, 1.202, 9.379], [8.025, 4.579, 11.14], [10.387, 4.512, 15.389], [8.352, 6.4, 7.689], [6.032, 5.204, 6.573], [10.206, 9.215, 8.83], [9.302, 3.274, 22.23], [1.796, 10.134, 21.612], [9.686, 1.722, 20.26], [4.553, 1.574, 20.289], [8.373, 0.024, 13.626], [3.275, 7.705, 20.203], [3.239, 8.534, 22.06], [4.506, 5.807, 18.342], [6.913, 3.926, 19.506], [0.92, 0.91, 16.612], [9.881, 8.618, 23.875], [5.819, 3.639, 21.158], [1.827, 1.539, 23.536], [3.008, 1.498, 21.874], [1.678, 8.792, 14.64], [4.928, 5.597, 21.07], [8.554, 9.48, 15.293], [4.056, 3.316, 22.026], [8.614, 1.355, 22.026], [0.484, 0.009, 19.824], [2.268, 7.64, 17.772], [6.738, 4.69, 22.771], [5.889, 10.432, 20.902], [3.273, 4.827, 15.494], [9.693, 6.968, 21.989], [7.14, 7.681, 23.802], [5.864, 6.554, 22.85], [2.217, 10.399, 18.495], [9.807, 10.109, 21.735], [1.432, 3.49, 21.737], [1.908, 8.586, 23.69], [6.757, 1.982, 21.641], [2.48, 10.238, 15.956], [0.553, 6.86, 23.45], [1.65, 6.75, 21.752], [1.881, 1.76, 20.082], [5.4, 7.289, 19.805], [2.335, 4.917, 19.947], [1.82, 4.965, 23.76], [3.48, 1.616, 18.587], [9.982, 3.378, 17.899], [5.984, 8.454, 14.394], [5.82, 1.992, 16.341], [4.648, 3.203, 17.726], [8.647, 5.178, 21.991], [7.209, 3.302, 16.933], [0.724, 3.655, 19.693], [9.029, 5.842, 17.332], [1.61, 6.885, 19.452], [2.95, 5.111, 22.051], [0.439, 3.322, 23.431], [6.884, 6.559, 18.681], [8.31, 8.477, 22.396], [9.823, 1.357, 23.718], [3.47, 9.12, 17.362], [2.033, 2.57, 17.523], [10.124, 0.541, 18.053], [7.306, 10.271, 22.394], [6.237, 4.991, 17.706], [9.843, 5.148, 23.771], [4.604, 6.348, 13.311], [5.324, 8.326, 21.613], [7.34, 6.754, 21.358], [5.211, 2.828, 14.789], [3.869, 6.701, 23.112], [4.235, 10.458, 22.298], [4.905, 9.302, 19.182], [0.197, 8.392, 19.551], [6.634, 9.755, 17.956], [6.887, 0.827, 19.2], [7.273, 8.88, 19.88], [0.615, 10.207, 23.324], [7.168, 0.431, 16.311], [8.267, 8.804, 17.299], [1.043, 5.252, 17.887], [9.055, 6.236, 13.36], [5.039, 3.208, 10.04], [1.072, 7.008, 14.115], [2.635, 5.675, 13.762], [3.065, 4.622, 17.345], [2.155, 9.616, 12.946], [5.691, 7.992, 12.505], [8.657, 7.734, 14.611], [9.847, 4.966, 20.274], [5.24, 10.448, 10.362], [5.386, 8.376, 16.922], [5.805, 6.052, 15.839], [5.567, 4.697, 14.178], [8.79, 7.445, 18.774], [4.554, 1.276, 11.62], [8.266, 2.332, 18.618], [4.185, 8.936, 11.286]]}, "structure_after_r2SCAN": {"cell_angstrom": [10.5, 10.5, 29.0], "elements": "O O Si Si Si O O O Si O O Si O O Si O Si O Si Si O O O O O Si O Si O O O O Si O Si Si O O Si O O O O Si O O O O O O Si O O Si O O O O O O Si O Si O Si Si O O O Si Si O O O O O O O Hf O O Hf O Hf O Hf Hf O Hf O Hf Hf O O Hf O O O Hf O O O O O O Hf O O Hf O O Hf O O Hf O Hf O Hf O Hf Hf Hf O Hf O Hf O O O Hf O O O O O O O O O Hf O O Hf O O O Lu O O Lu Sc O Sc O O Sc O O Sc Lu O Lu O", "tags": "11100011100110011011101000011110000000100010011110101111001111101011100022111121112122111221121122212221122111211111211112212211121212112211111211111111111111111111", "positions_angstrom": [[7.647, 1.932, 11.741], [-0.188, 1.799, 14.867], [0.875, 6.472, 10.87], [5.177, 0.056, 6.864], [10.236, 8.836, 7.25], [8.065, 0.122, 8.563], [3.324, 7.758, 15.029], [2.209, 10.275, 10.314], [9.89, 4.693, 16.669], [1.141, 4.42, 7.643], [4.697, 5.555, 5.683], [1.947, 3.487, 11.743], [7.624, 4.549, 13.634], [2.021, 5.082, 5.278], [1.091, 3.98, 6.077], [2.058, 7.552, 11.194], [5.02, 7.381, 15.163], [6.965, 6.523, 6.826], [9.392, 10.443, 9.502], [4.843, 4.681, 9.456], [0.961, 6.282, 9.278], [5.476, 10.496, 8.427], [7.962, 6.678, 9.248], [4.266, 1.364, 6.464], [8.49, 2.088, 6.834], [3.159, 6.142, 5.809], [2.283, 10.496, 5.493], [7.771, 3.537, 12.248], [1.434, 5.044, 11.576], [1.361, 3.108, 13.213], [5.653, 5.784, 10.327], [9.384, 10.019, 6.454], [2.674, 8.983, 6.007], [4.204, 9.258, 6.584], [2.622, 1.268, 6.477], [8.585, 3.684, 6.49], [8.774, 4.814, 7.671], [2.877, 6.382, 7.396], [1.568, 1.103, 9.563], [6.706, 0.15, 6.257], [2.934, 7.616, 5.125], [1.292, 8.655, 6.838], [4.358, 0.398, 16.987], [8.154, 0.487, 6.985], [1.854, 2.555, 5.898], [9.054, 10.275, 11.057], [3.233, 4.923, 9.434], [3.518, 3.794, 12.113], [9.442, 3.362, 12.709], [9.471, 7.399, 7.057], [7.852, 0.344, 12.012], [7.084, 4.106, 5.899], [7.307, 6.957, 11.862], [10.399, 3.106, 13.973], [6.015, 3.647, 12.249], [-0.25, 9.578, 15.311], [10.009, 3.853, 5.644], [5.543, 4.683, 8.047], [6.58, 9.917, 11.526], [9.968, 6.792, 11.448], [7.293, 5.993, 10.566], [1.869, 2.436, 10.512], [2.53, 9.096, 11.437], [2.164, 1.002, 8.037], [4.788, 2.859, 11.575], [2.068, 5.464, 8.459], [10.464, 1.168, 9.42], [8.009, 4.582, 10.966], [10.2, 4.384, 15.052], [8.352, 6.4, 7.689], [6.032, 5.204, 6.573], [10.206, 9.215, 8.83], [8.841, 3.188, 21.854], [1.335, 10.048, 21.236], [9.296, 1.649, 19.879], [4.16, 1.514, 19.947], [8.081, 0.066, 13.56], [2.829, 7.649, 19.776], [2.778, 8.448, 21.684], [4.072, 5.679, 18.013], [6.539, 3.721, 19.221], [0.636, 0.732, 16.298], [9.419, 8.532, 23.499], [5.386, 3.488, 20.824], [1.366, 1.453, 23.16], [2.546, 1.412, 21.498], [1.336, 8.606, 14.497], [4.492, 5.518, 20.698], [8.209, 9.302, 15.088], [3.595, 3.23, 21.65], [8.152, 1.269, 21.65], [0.068, -0.086, 19.479], [1.767, 7.583, 17.276], [6.276, 4.604, 22.395], [5.421, 10.349, 20.595], [3.155, 4.736, 15.183], [9.232, 6.882, 21.613], [6.678, 7.595, 23.425], [5.403, 6.468, 22.474], [1.822, 10.284, 18.137], [9.346, 10.023, 21.359], [0.97, 3.404, 21.361], [1.446, 8.5, 23.314], [6.269, 1.912, 21.522], [2.221, 10.092, 15.646], [0.092, 6.774, 23.074], [1.189, 6.664, 21.375], [1.49, 1.67, 19.692], [5.002, 7.17, 19.443], [1.887, 4.849, 19.618], [1.358, 4.879, 23.383], [3.111, 1.465, 18.238], [9.59, 3.324, 17.534], [6.015, 8.528, 14.454], [5.463, 1.891, 16.019], [4.306, 3.052, 17.398], [8.185, 5.092, 21.615], [6.822, 3.252, 16.544], [0.258, 3.589, 19.365], [8.861, 5.867, 16.917], [1.21, 6.8, 19.015], [2.489, 5.024, 21.675], [-0.022, 3.236, 23.055], [6.535, 6.32, 18.457], [7.848, 8.391, 22.02], [9.361, 1.271, 23.342], [3.143, 8.961, 17.077], [1.737, 2.415, 17.095], [9.736, 0.463, 17.691], [6.845, 10.185, 22.018], [5.825, 4.78, 17.522], [9.382, 5.062, 23.395], [4.824, 6.508, 13.495], [4.862, 8.24, 21.237], [6.887, 6.682, 21.01], [5.038, 2.704, 14.4], [3.407, 6.615, 22.736], [3.773, 10.372, 21.922], [4.472, 9.286, 18.893], [-0.203, 8.303, 19.187], [6.241, 9.654, 17.708], [6.591, 0.691, 19.047], [6.825, 8.703, 19.515], [0.153, 10.121, 22.948], [7.007, 0.536, 16.325], [7.843, 8.65, 17.011], [0.766, 5.09, 17.519], [9.239, 6.076, 13.276], [4.978, 3.169, 9.988], [0.89, 6.766, 13.946], [2.736, 5.819, 13.551], [2.727, 4.453, 16.992], [1.859, 9.495, 12.84], [5.848, 8.125, 12.477], [8.608, 7.672, 14.28], [9.422, 4.953, 19.878], [5.068, 10.475, 10.338], [5.03, 8.158, 16.745], [5.709, 5.934, 15.723], [5.702, 4.577, 14.122], [8.396, 7.268, 18.484], [4.508, 1.315, 11.659], [7.993, 1.96, 18.008], [4.156, 8.94, 11.405]]}, "run_times": ["melt and quench of 2 cells with the learned potential PET-MAD, 64 runs (164 atoms): 2,068 to 5,318 s each on 4 vCPUs (AMD EPYC, Intel Xeon).", "r²SCAN relaxation, 128 runs (164 atoms): 130 to 958 s each on 16 vCPUs (AMD EPYC, Intel Xeon).", "HSE06 single point, 4 runs (164 atoms): 495 to 709 s each on 16 vCPUs (AMD EPYC)."]}